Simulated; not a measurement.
{"formula": "Ba2ScGaO5", "space_group": "Imma", "property": "dielectric response", "method": {"name": "r²SCAN perturbation theory, at 0 K", "program": "dft", "known_error": "In our tests against measurements, in r²SCAN, electronic permittivities under 5, in transition metals' compounds, were typically 10% off (4 crystals), and static ones under 20 were 4% off (85, mostly measured at room temperature)."}, "notes": ["The indices and the reflectance, at normal incidence, hold well below the gap and above the vibrations, and the polarisability is by Clausius and Mossotti's relation. A single permittivity is a mean over directions, and the single index and the reflectance follow from the mean electronic permittivity. The principal indices are listed lowest first, and the birefringence is their spread.", "Tensors have x along a and y in the plane of a and b, and a Born tensor is that of the atom at its site's listed position, with a row for each direction of the field. An element's sites are numbered in the structure's order.", "The listed frequencies are harmonic, at Γ and transverse, with each degenerate set given once. Stability away from Γ wasn't calculated.", "The remaining notes are on the crystal's structure and ground state.", "The gap in r²SCAN is typically 20 to 30% too narrow, by our tests."], "values": {"static_permittivity": 19.0, "electronic_permittivity": 3.96, "ionic_permittivity": 15.0, "refractive_index": 1.99, "principal_refractive_indices": [1.974, 1.991, 2.003], "birefringence": 0.029, "reflectance_below_the_gap": 0.11, "electronic_polarisability_Å3_per_formula_unit": 16.3, "static_permittivity_tensor": [[22.3, 0, 0], [0, 15.9, 0], [0, 0, 18.6]], "electronic_permittivity_tensor": [[3.96, 0, 0], [0, 3.9, 0], [0, 0, 4.01]], "born_charges_e": [{"site": "Ba", "mean": 2.66, "tensor": [[2.7, 0, 0], [0, 2.4, -0.03], [0, -0.08, 2.88]]}, {"site": "Sc", "mean": 4.09, "tensor": [[4.28, 0, 0], [0, 3.56, -0.14], [0, 0.21, 4.43]]}, {"site": "Ga", "mean": 2.78, "tensor": [[2.72, 0, 0], [0, 3.26, 0], [0, 0, 2.36]]}, {"site": "O1", "mean": -2.26, "tensor": [[-2.72, 0, -0.61], [0, -2.0, 0], [-0.52, 0, -2.06]]}, {"site": "O2", "mean": -2.69, "tensor": [[-3.01, 0, -0.61], [0, -1.94, 0], [-0.63, 0, -3.12]]}, {"site": "O3", "mean": -2.27, "tensor": [[-1.82, 0, 0], [0, -2.87, -0.24], [0, -0.43, -2.13]]}], "infrared_active_frequencies_cm-1": [78, 98, 105, 116, 144, 147, 186, 190, 195, 226, 226, 259, 267, 275, 281, 288, 299, 358, 406, 421, 431, 602, 659, 701, 811], "permittivity_that_each_adds": [0.0, 0.12, 0.15, 2.35, 1.43, 0.86, 0.58, 0.94, 0.62, 0.1, 0.17, 0.75, 2.25, 1.87, 1.23, 0.55, 0.18, 0.07, 0.12, 0.16, 0.12, 0.09, 0.17, 0.09, 0.01], "other_optical_frequencies_cm-1": [83, 91, 95, 104, 116, 121, 147, 151, 190, 193, 202, 220, 247, 274, 275, 282, 298, 301, 341, 347, 369, 414, 431, 587, 683, 694], "highest_polar_longitudinal_frequency_cm-1": 817}, "structure": {"cell": {"a": 5.903, "b": 15.39, "c": 6.053}, "sites": [["Ba", "8h", 0, 0.1185, 0.5038], ["Sc", "4a", 0, 0, 0], ["Ga", "4e", 0, 0.25, 0.0629], ["O", "4c", 0.25, 0.25, 0.25], ["O", "8g", 0.25, 0.0099, 0.25], ["O", "8h", 0, 0.1426, 0.9369]], "relaxed_in": "r²SCAN", "starting_structure": "a guess, made by putting other elements into another crystal's structure, and relaxing or resizing it with learned potentials"}, "ground_state": {"method": "r²SCAN", "program": "dft", "energy_above_hull_meV_per_atom": 11, "magnetic_order": "none"}, "notes_on_the_results": {"notes": ["Of the 15.0 that the ions add to the mean permittivity, 2.35 comes from the vibration at 116 cm⁻¹ (kinetic energy 40% Ga, 30% Ba and 29% O), 2.25 from that at 267 cm⁻¹ (57% O and 43% Sc) and 1.87 from that at 275 cm⁻¹ (51% O and 49% Sc). The lowest vibration that adds 0.1 or more is at 98 cm⁻¹ (93% Ba), and adds 0.12. The polar vibrations' mean frequency, weighted by what each adds and taken over inverse squares, is 179 cm⁻¹.", "The lowest optical vibration's kinetic energy is 97% O, and the highest one's 97% O.", "The structure's symmetry forbids piezoelectricity.", "The remaining notes are on the crystal's structure and ground state.", "The crystal lies 11 meV per atom above another structure of this formula, one from our own calculations in space group Cmcm."]}, "run_times": {"this_property": ["r²SCAN DFPT Γ-point phonons, permittivity and Born charges with their ground state (18 atoms, 32 k-points, further k-points of its own for the field's response): 33 s on 16 vCPUs (AMD EPYC)."]}}